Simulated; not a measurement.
{"formula": "Ca2HfTiO6", "space_group": "P2_1/c", "property": "phonon spectrum", "method": {"name": "harmonic phonons by finite displacements in r²SCAN", "program": "The DFT code for the forces and phonopy 4.13 for the interpolation, with our own scripts for the force constants and sums", "known_error": "In our tests of r²SCAN on insulators without moments, the highest optical frequency at Γ, without any longitudinal shift, was typically 1.3% from the measured one (91 crystals) and the entropy at 298 K 1.2% (62), with nine in ten within about 6 and 4%, but one soft polar mode was 30% too low."}, "notes": ["The force constants are from frozen waves at 8 distinct wavevectors, on a superlattice that is at least 10 Å across.", "The LO–TO splitting is from Born charges and ε∞ found by perturbation theory with r²SCAN.", "The sums over the modes are given whether or not the crystal survives to each temperature, and leave out anharmonicity and thermal expansion.", "An instability between the calculated wavevectors could be missed, as could a weak one to a uniform strain.", "The Debye temperature is that of a Debye spectrum with the same mean frequency, and can lie far from the usual one, which rests on the sound waves.", "The dispersion's lines are in the reciprocal axes of the conventional cell, and run from Γ up to the wave that doubles the primitive cell. A point with * is interpolated, which is least sure for the lowest branches, and can make a real mode imaginary. At ζ = 0 the longitudinal modes have their shift for that direction.", "Wavevectors q are in the reciprocal axes of the conventional cell.", "The values leave out spin–orbit coupling.", "The remaining notes are on the crystal's structure and ground state.", "In a wide-gap oxide of Ti, V, Nb, Ta, Mo or W, the gap in r²SCAN is typically 0 to 15% below the measured edge of absorption, by our tests."], "structure": {"cell": {"a": 5.458, "b": 5.6, "c": 9.501, "beta": 124.85}, "sites": [["Ca", "4e", 0.2618, 0.0479, 0.7501], ["Hf", "2a", 0, 0, 0], ["Ti", "2d", 0.5, 0, 0.5], ["O", "4e", 0.1656, 0.0288, 0.2572], ["O", "4e", 0.2587, 0.6991, 0.0477], ["O", "4e", 0.3524, 0.2117, 0.0489]], "relaxed_in": "r²SCAN", "starting_structure": "a calculated one from the Alexandria database"}, "values": {"has_imaginary_modes": false, "highest_frequency_cm-1": 802, "optical_frequencies_at_gamma_cm-1": [95, 100, 120, 140, 142, 148, 151, 162, 176, 180, 184, 185, 188, 190, 197, 200, 203, 208, 214, 231, 233, 246, 258, 271, 281, 282, 288, 296, 310, 325, 328, 348, 351, 354, 358, 358, 368, 375, 434, 435, 446, 450, 455, 467, 484, 486, 508, 515, 517, 520, 535, 546, 548, 556, 741, 774, 802], "frequencies_at_zone_boundary_cm-1": {"q = (0, 0, 1/2)": [74, 74, 79, 79, 128, 128, 141, 141, 158, 158, 177, 177, 183, 183, 190, 190, 194, 194, 203, 203, 231, 231, 236, 236, 250, 250, 270, 270, 290, 290, 325, 325, 331, 331, 335, 335, 358, 358, 368, 368, 435, 435, 441, 441, 469, 469, 491, 491, 501, 501, 518, 518, 529, 529, 551, 551, 744, 744, 789, 789], "q = (1/2, 1/2, 1/2)": [85, 85, 89, 89, 115, 115, 125, 125, 140, 140, 150, 150, 167, 167, 186, 186, 213, 213, 216, 216, 228, 228, 259, 259, 260, 260, 278, 278, 286, 286, 304, 304, 328, 328, 364, 364, 376, 376, 385, 385, 420, 420, 429, 429, 464, 464, 486, 486, 498, 498, 510, 510, 526, 526, 552, 552, 740, 740, 776, 776], "q = (1/2, 0, 0)": [88, 94, 98, 114, 120, 127, 128, 130, 137, 149, 154, 173, 182, 191, 204, 205, 205, 208, 222, 236, 237, 240, 243, 249, 258, 264, 273, 286, 298, 301, 306, 324, 326, 345, 353, 360, 371, 378, 383, 389, 400, 405, 405, 408, 480, 483, 503, 509, 509, 511, 513, 529, 529, 542, 545, 550, 760, 762, 778, 781], "q = (0, 1/2, 1/2)": [93, 93, 110, 110, 120, 120, 125, 125, 144, 144, 170, 170, 191, 191, 211, 211, 220, 220, 229, 229, 236, 236, 255, 255, 270, 270, 281, 281, 304, 304, 309, 309, 330, 330, 348, 348, 385, 385, 389, 389, 406, 406, 408, 408, 469, 469, 501, 501, 512, 512, 521, 521, 540, 540, 549, 549, 761, 761, 781, 781], "q = (0, 1/2, 0)": [96, 96, 102, 102, 114, 114, 135, 135, 160, 160, 167, 167, 180, 180, 197, 197, 205, 205, 222, 222, 242, 242, 250, 250, 253, 253, 293, 293, 302, 302, 321, 321, 333, 333, 349, 349, 357, 357, 385, 385, 411, 411, 427, 427, 481, 481, 495, 495, 505, 505, 516, 516, 534, 534, 552, 552, 756, 756, 779, 779], "q = (1/2, 0, 1/2)": [96, 96, 99, 99, 112, 112, 138, 138, 149, 149, 155, 155, 190, 190, 195, 195, 214, 214, 222, 222, 235, 235, 242, 242, 253, 253, 273, 273, 309, 309, 315, 315, 325, 325, 350, 350, 369, 369, 386, 386, 406, 406, 414, 414, 486, 486, 501, 501, 511, 511, 513, 513, 537, 537, 543, 543, 754, 754, 779, 779], "q = (1/2, 1/2, 0)": [102, 102, 105, 105, 109, 109, 135, 135, 145, 145, 149, 149, 164, 164, 178, 178, 216, 216, 222, 222, 233, 233, 246, 246, 286, 286, 292, 292, 297, 297, 303, 303, 344, 344, 360, 360, 369, 369, 400, 400, 403, 403, 406, 406, 481, 481, 484, 484, 505, 505, 515, 515, 529, 529, 548, 548, 759, 759, 764, 764]}, "dispersion_cm-1": {"(ζ, 0, 0)": {"ζ = 0": [0, 0, 0, 95, 105, 120, 142, 144, 149, 151, 162, 176, 182, 184, 188, 190, 197, 200, 201, 208, 214, 231, 233, 246, 253, 258, 276, 282, 288, 296, 309, 316, 325, 328, 350, 351, 354, 358, 368, 375, 434, 435, 446, 450, 455, 467, 480, 484, 488, 508, 515, 517, 525, 546, 548, 556, 741, 742, 774, 802], "ζ = 1/4*": [69, 74, 92, 106, 114, 118, 136, 151, 153, 155, 157, 165, 171, 184, 194, 195, 199, 204, 219, 222, 229, 233, 243, 252, 253, 268, 270, 271, 298, 308, 309, 322, 328, 336, 340, 350, 356, 357, 365, 380, 417, 419, 426, 438, 470, 490, 493, 495, 500, 504, 516, 525, 531, 543, 547, 550, 744, 755, 771, 798], "ζ = 1/2": [88, 94, 98, 114, 120, 127, 128, 130, 137, 149, 154, 173, 182, 191, 204, 205, 205, 208, 222, 236, 237, 240, 243, 249, 258, 264, 273, 286, 298, 301, 306, 324, 326, 345, 353, 360, 371, 378, 383, 389, 400, 405, 405, 408, 480, 483, 503, 509, 509, 511, 513, 529, 529, 542, 545, 550, 760, 762, 778, 781]}, "(0, ζ, 0)": {"ζ = 0": [0, 0, 0, 96, 100, 120, 140, 147, 148, 151, 164, 176, 180, 185, 188, 190, 196, 197, 203, 208, 210, 230, 231, 233, 258, 271, 272, 281, 282, 296, 310, 323, 325, 343, 348, 354, 358, 358, 368, 375, 431, 435, 446, 450, 455, 463, 467, 484, 486, 511, 517, 520, 535, 546, 548, 556, 741, 744, 774, 802], "ζ = 1/4*": [60, 62, 101, 105, 107, 119, 133, 143, 154, 159, 163, 174, 177, 182, 183, 190, 195, 202, 209, 217, 222, 240, 240, 252, 256, 270, 276, 288, 303, 306, 312, 316, 327, 339, 342, 347, 353, 362, 364, 399, 412, 418, 438, 447, 459, 474, 481, 493, 503, 508, 511, 516, 526, 546, 550, 556, 746, 750, 769, 799], "ζ = 1/2": [96, 96, 102, 102, 114, 114, 135, 135, 160, 160, 167, 167, 180, 180, 197, 197, 205, 205, 222, 222, 242, 242, 250, 250, 253, 253, 293, 293, 302, 302, 321, 321, 333, 333, 349, 349, 357, 357, 385, 385, 411, 411, 427, 427, 481, 481, 495, 495, 505, 505, 516, 516, 534, 534, 552, 552, 756, 756, 779, 779]}, "(0, 0, ζ)": {"ζ = 0": [0, 0, 0, 95, 103, 120, 142, 142, 151, 162, 166, 176, 180, 184, 188, 190, 197, 199, 200, 208, 214, 231, 233, 246, 253, 258, 276, 282, 288, 296, 300, 325, 328, 332, 351, 351, 354, 358, 368, 374, 432, 434, 446, 450, 455, 466, 467, 484, 486, 508, 515, 517, 535, 546, 548, 556, 741, 743, 774, 802], "ζ = 1/4*": [42, 45, 79, 91, 98, 132, 136, 144, 150, 161, 176, 179, 181, 185, 186, 191, 191, 198, 205, 208, 211, 227, 237, 249, 251, 254, 265, 283, 286, 301, 301, 324, 328, 334, 346, 348, 353, 358, 366, 371, 432, 435, 443, 450, 456, 474, 478, 486, 492, 508, 512, 518, 531, 543, 547, 555, 742, 743, 778, 799], "ζ = 1/2": [74, 74, 79, 79, 128, 128, 141, 141, 158, 158, 177, 177, 183, 183, 190, 190, 194, 194, 203, 203, 231, 231, 236, 236, 250, 250, 270, 270, 290, 290, 325, 325, 331, 331, 335, 335, 358, 358, 368, 368, 435, 435, 441, 441, 469, 469, 491, 491, 501, 501, 518, 518, 529, 529, 551, 551, 744, 744, 789, 789]}}, "density_of_states": {"bin_width_cm-1": 50, "percent_of_modes": [0, 4, 10, 12, 12, 9, 10, 9, 6, 7, 12, 1, 0, 0, 1, 5, 0]}, "mean_frequency_cm-1": 335, "mean_frequency_by_element_cm-1": {"Ca": 208, "Hf": 161, "Ti": 308, "O": 411}, "debye_temperature_of_the_mean_frequency_K": 643, "widest_gap_cm-1": 184, "branch_groups": [{"branches": 56, "range_cm-1": [0, 556], "kinetic_energy_percent": {"O": 58, "Ca": 21, "Hf": 11, "Ti": 10}}, {"branches": 4, "range_cm-1": [740, 802], "kinetic_energy_percent": {"O": 95}}], "zero_point_energy_meV_per_atom": 62.3, "vibrational_free_energy_meV_per_atom": {"50 K": 62, "100 K": 61, "200 K": 52, "298 K": 35, "600 K": -52, "1000 K": -225}, "vibrational_entropy_J_per_K_mol_atoms": {"50 K": 0.9, "100 K": 4.4, "200 K": 12.6, "298 K": 19.8, "600 K": 35.1, "1000 K": 47.3}, "isochoric_heat_capacity_J_per_K_mol_atoms": {"50 K": 2.5, "100 K": 8.0, "200 K": 15.9, "298 K": 19.7, "600 K": 23.4, "1000 K": 24.3}, "isochoric_specific_heat_at_298_K_J_per_g_K": 0.49, "mean_on_site_force_constant_N_per_m": {"Ca": 120, "Hf": 382, "Ti": 318, "O": 187}, "rms_displacement_along_one_axis_at_298_K_Å": {"Ca": 0.083, "Hf": 0.056, "Ti": 0.062, "O": 0.079}, "rms_displacement_along_one_axis_at_0_K_Å": {"Ca": 0.049, "Hf": 0.028, "Ti": 0.038, "O": 0.056}, "rms_displacement_by_axis_at_298_K_Å": {"Ca": {"a": 0.082, "b": 0.081, "c": 0.085}, "Hf": {"a": 0.057, "b": 0.056, "c": 0.057}, "Ti": {"a": 0.062, "b": 0.061, "c": 0.061}, "O": {"a": 0.078, "b": 0.079, "c": 0.08}}}, "ground_state": {"method": "r²SCAN", "program": "dft", "energy_above_hull_meV_per_atom": 12, "magnetic_order": "none"}, "notes_on_the_results": {"notes": ["The optical frequencies at Γ are without the shift of the longitudinal modes, which takes none above the highest.", "The zone's boundary is listed only where a wave doubles the cell. The softest mode there has 59% of its kinetic energy on Hf, 16% on O and 15% on Ca, and moves the atoms mostly along a. Hf moves furthest."]}, "run_times": {"this_property": ["r²SCAN single point, 37 runs (20 atoms, 64 k-points): 28 to 40 s each on 4 vCPUs, summing to 21 min.", "r²SCAN single point, 108 runs (40 atoms, 32 k-points): 16 to 38 s each on 16 vCPUs (AMD EPYC), summing to 42 min.", "r²SCAN DFPT permittivity and Born charges with their ground state (20 atoms, 36 k-points, further k-points of its own for the field's response): 22 s on 16 vCPUs (AMD EPYC).", "phonopy, phonon spectrum and thermal properties from given force constants (20 atoms): 7 s on 4 vCPUs (AMD EPYC).", "phonopy, phonon density of states from given force constants (20 atoms): 4 s on 4 vCPUs (AMD EPYC).", "phonopy, phonon dispersion from given force constants (20 atoms): 2 s on 4 vCPUs (AMD EPYC).", "Together these used 13 vCPU-hours."]}}